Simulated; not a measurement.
{"title": "A matched pair for the selective deposition of ZnO: ZnEt₂, with aniline as the inhibitor, on Mo(110) and on Al₂O₃", "precursor": "ZnEt₂ [diethylzinc]", "inhibitor": "aniline", "co-reactant": "H₂O [water]", "series": ["Selective deposition: each precursor, after aniline, on two surfaces. The first is bare Mo(110), and the second is amorphous Al₂O₃ with 7.2 OH per nm²"], "method": "Plane-wave PAW DFT, on periodic slabs. Learned potentials quenched any glass and proposed the poses and paths, and r²SCAN+rVV10 refined the lowest, so it gives the structures, bond lengths and charges. The other functionals' energies are single points on those structures, with hybrids only where the slab has a gap. A lower pose or path may exist, and only a few sorts of first reaction were searched. On a layer those were up to three sorts at what is left of the surface, and one attack on the inhibitor.", "known_errors": "Such calculations failed our test of whether they predict a measured selectivity. A kinetic rule, which we fixed beforehand, turned their energies into a call of growth on one surface, on the other, or with no selectivity. It was right for 22 of 50 published cases (44%), where always saying “no selectivity” is right for 25. Of the 25 selective cases it got 6 and had 3 backwards, and it called 9 of the other 25 selective. Where all the functionals agreed it was right for 19 of 38. On 24 further cases it got 11, as does that same guess. This tests the slabs, the energies and that rule together, and says nothing of any one energy's accuracy. The simpler comparisons of rates that are given here weren't tested themselves, and neither they nor the methods' agreement should be read as a forecast of whether or where a film grows. Each surface is one small, ideal patch, which is taken to stay as it is. A rate is that of the most reactive site that was found, however scarce, so a face with few such sites can seem as reactive as one with many. Steps, grain boundaries, dirt, later reactions, the precursor's decomposition in the gas and the growth of nuclei are left out, so a ratio of first steps' rates isn't a film's selectivity. This method's transition states missed our check against measurements: r²SCAN+rVV10 put 18 of 19, mostly of small molecules on silicon and metals, lower against the gas than experiments do, and was off by 0.38 eV on average (76% of their mean size, or 3.7 decades in a rate at 250 °C), and rev-vdW-DF2 by 0.30 eV (59%). A second check judged r²SCAN+rVV10's mean errors by pass marks that we fixed beforehand. Its measurements are mostly of small molecules, and its desorptions mostly of weakly bound ones, near 200 K. The 55 free-energy barriers to desorption from metals were 22% off, mostly too high, which passes, but is no better than guessing one value for all (rev-vdW-DF2 was 30% off, mostly too low, and misses). Without Au and Ag r²SCAN+rVV10's error is 32%, which would miss. The 31 on bare oxides and graphite were 18% off, which passes (rev-vdW-DF2 was 29% off, and misses). The 20 prefactors of desorption were 1.5 decades off, mostly too high, which only just passes, but is no better than guessing one value for all. The 16 free-energy barriers to a first reaction on metals were 26% off, mostly too low, which misses (rev-vdW-DF2 was 26% off, mostly too low, and misses). The 14 free-energy barriers to a layer's decomposition on metals were 51% off, mostly too high, which misses, and is no better than guessing one value for all (rev-vdW-DF2 was 50% off, and misses). The worst was four times too high, in a perfect layer that left its fragments no free site, and 3 more layers gave no value. The 10 chances that a precursor reacts at a collision were 4.2 decades off, too high in 8, which misses, and is no better than guessing one value for all (rev-vdW-DF2 was 4.0 decades off, too high in 8, and misses). About half of those references are our estimates from the dose that saturates a face, whereas the calculation is for its best site. The 12 chances that H₂ or CH₄ reacts at a collision with a metal were 1.6 decades off, too high in 12, which passes (rev-vdW-DF2 was 1.0 decades off, too high in 10, and passes). The 43 full layers' densities were 27% off, which misses. On metals the outcome was right for 42 of 43 molecules that react on heating, and 18 of 27 that leave whole, which misses. Another 5 of its slowest cases hadn't ended. No rate was checked for a precursor of Mo, Ru or Hf, on a native oxide, or for any precursor on a layer. The Al₂O₃ slab isn't in its lowest form. The values here count from the slab as it was prepared, unless they say otherwise.", "definitions": "Energies are electronic ones, in eV, with no zero-point term. A binding energy, a top and a reaction energy count from the surface and the molecule apart, and are negative where they lie lower. A reaction's top is its highest saddle, or what stands in for one, and its products may lie higher still. Its barrier is that top above the whole molecule's bound state, as it's given. No barrier was searched between that state and the gas or a path's start, so the desorption barrier is taken as the binding's size. A reaction's values are those of the site where its path was followed, and its product may lie lower at another. A table of the fastest reaction's rates takes each method's own fastest at each temperature. But on a layer each reaction's way in from the gas was followed too, and gives the top where it's the harder step. A layer's loss counts from the intact layer, with any co-reactant apart. It's that of one of the better-held molecules, so a weaker one may go sooner, and the last ones later. A method that has no value for it is given r²SCAN+rVV10's in the fates. Those and the uptakes are a freshly dosed layer's, before any co-reactant. A star marks what is bound to the surface, and ·H a molecule or ligand that has taken up a hydrogen.", "rates": {"about": "Rates are by transition-state theory, from each named method's energies on r²SCAN+rVV10's structures, with a value for each temperature. The spread is the range of the methods' logarithms. rev-vdW-DF2 and optB88-vdW are close kin, so their agreement shows little. Gases are ideal, with their translation, rigid rotation, symmetry number and spin. Calculated vibrations are r²SCAN+rVV10's harmonic ones, of the whole molecule and of the surface's light atoms that it engages. A small imaginary one counts as real, and any under 50 cm⁻¹ is raised to that. Estimated vibrations come from a rule of ours, which turns a gas's rigid motions into soft vibrations and is fitted to calculated ones, so their prefactors are only typical ones. On 919 calculated states, most of them outside that fit, it misses the free energy's thermal part by 12% on average (about 13-fold in a rate at 280 °C), and by far more with bulky ligands, so it's shifted to match a like calculated state where there is one. For a bulky precursor that is bonded or reacting on an insulator's layer, that shift instead comes from fits of ours to how tightly its structure is held, made on about 4,000 calculated states. With each face left out in turn, they miss those states' thermal part by 5% on average (about threefold in a rate at 250 °C). They're less sure in the most crowded states, and at a top that is no saddle. On a conductor's layer the same fits are used, and are less sure, since they were made on insulators. They're corrected there by half of their mean miss on the clean face, for that precursor or else for others. Every site is taken to cover 0.2 nm², to match the calculated one, to ignore its neighbours and to trap each molecule that strikes it while it's empty. Desorption follows from that by detailed balance. “At once” marks a constant over kT/h, about 10¹³ s⁻¹, where this theory fails and no spread is given. A reaction's rate is how fast an unreacted site is converted for good, if that were its only reaction. A product can fall back until its by-product leaves, or until a further step uses it up, which is assumed to take a second. Only the time that a site spends unreacted is counted, so a rate can exceed that step's. A reaction with no barrier, whose product lies below the bound molecule, is taken straight from the gas, with no wait as that molecule, so its rate is an upper limit. A layer's group that leaves as a molecule counts as lost only once it's in the gas. An H atom that splits off an arriving molecule on a metal is assumed not to return. The rate includes the wait for a molecule, so it can't exceed the collisions, and methods that all reach that limit may still differ on the barrier. Tunnelling, other conformers and a weakly bound molecule's free gliding are left out, so the spread isn't the whole error. These are single steps on an ideal face, and not rates of growth.", "celsius": [150, 250, 350], "pressures_Pa": {"precursor": 10, "inhibitor": 100, "co-reactant": 100}}, "surfaces": {"Mo(110)": {"is": "bare Mo(110)", "work_function_eV": {"r²SCAN+rVV10": 4.74}}, "Al₂O₃": {"is": "amorphous Al₂O₃ with 7.2 OH per nm²", "note": "This is one patch of 1.1 nm² of one glass, whose sites differ from each other and from other patches'.", "slab's_band_edges_from_the_vacuum_eV": {"r²SCAN+rVV10": {"highest_filled": -6.72, "lowest_empty": -2.14}, "HSE06-D3(BJ)": {"highest_filled": -7.6, "lowest_empty": -1.92}}}}, "precursor_on_the_clean_surfaces": {"Mo(110)": {"cell": "1.12 nm², 64 atoms before the gas, 3×3 k-points and 510 eV", "whole_molecule": {"held_by": "4 bonds between its Zn and the face's Mo and 1 bond between its C and the face's Mo", "shortest_distances_Å": {"its Zn to the face's Mo": 2.58, "its C to the face's Mo": 2.37}, "its_most_stretched_bond": "Zn–C, by 15%", "bader_charge_of_the_bound_molecule_e": -0.44, "binding_energy_eV": {"r²SCAN+rVV10": -2.04, "rev-vdW-DF2": -1.68, "optB88-vdW": -1.68, "spread": "0.36 eV (18%)"}, "vibrations": "calculated", "desorption": {"log10_prefactor_per_second_at_250_C": 17.2, "log10_rate_constant_per_second": {"r²SCAN+rVV10": [-6.7, -2.1, 1.0], "rev-vdW-DF2": [-2.4, 1.4, 3.9], "optB88-vdW": [-2.4, 1.4, 3.9], "spread": [4.3, 3.5, 2.9]}}}, "fastest_reaction_by_r²SCAN+rVV10_at_250_C": {"equation": "ZnEt₂ → C₄H₉Zn* + H*, by C–H scission", "doubts": ["Some of these results are doubtful; see the notes after them."], "sort": "scission of one of its C–H bonds", "lengths_at_its_top_Å": {"C–H, parting": 1.66}, "bader_charge_of_the_gas's_atoms_at_its_end_e": -1.33, "barrier_eV": {"r²SCAN+rVV10": 0.32, "rev-vdW-DF2": 0.26, "optB88-vdW": 0.28, "spread": "0.06 eV (19%)"}, "top_eV": {"r²SCAN+rVV10": -1.72, "rev-vdW-DF2": -1.42, "optB88-vdW": -1.4, "spread": "0.32 eV (19%)"}, "reaction_energy_eV": {"r²SCAN+rVV10": -3.25, "rev-vdW-DF2": -2.85, "optB88-vdW": -2.74, "spread": "0.51 eV (16%)"}, "vibrations": "calculated and estimated", "log10_prefactor_per_second_at_250_C": 13.3, "notes_on_the_results": {"doubts": ["In its product's settled form a further bond (Zn–C) is 37% longer than in the gas, and so has all but parted.", "Its reaction energy is that of a lower form of the product, to which no way was calculated."]}}, "log10_rate_of_the_fastest_reaction_per_site_per_second": {"r²SCAN+rVV10": [4.4, 4.3, 4.3], "rev-vdW-DF2": [4.4, 4.3, 4.3], "optB88-vdW": [4.4, 4.3, 4.3], "spread": [0.0, 0.0, 0.0]}, "other_reactions": [{"equation": "ZnEt₂ → ZnEt* + Et*", "doubts": ["Some of these results are doubtful; see the notes after them."], "r²SCAN+rVV10": {"reaction_energy_eV": -2.75}, "notes_on_the_results": {"doubts": ["Its saddle is very loose, or another motion's."]}}, {"equation": "ZnEt₂ → ZnC₂H₅* + C₂H₅*", "no_result": "DFT followed it, but its top, its product or its rate was unsound, so its values are left out. As calculated it wasn't clearly faster than those that are given, though it might be."}]}, "Al₂O₃": {"cell": "1.11 nm², 111 atoms before the gas, 1×1 k-points and 540 eV", "whole_molecule": {"held_by": "no bond or hydrogen bond, going by distances", "shortest_distances_Å": {"its Zn to the face's O": 2.32}, "bader_charge_of_the_bound_molecule_e": -0.03, "binding_energy_eV": {"r²SCAN+rVV10": -1.12, "rev-vdW-DF2": -0.85, "optB88-vdW": -1.09, "HSE06-D3(BJ)": -1.15, "ωB97M-V": -1.15, "spread": "0.30 eV (27%)"}, "vibrations": "calculated", "desorption": {"log10_prefactor_per_second_at_250_C": 17.3, "log10_rate_constant_per_second": {"r²SCAN+rVV10": [5.1, 7.4, 9.0], "rev-vdW-DF2": [8.2, 10.0, 11.1], "optB88-vdW": [5.3, 7.7, 9.2], "HSE06-D3(BJ)": [4.7, 7.1, 8.7], "ωB97M-V": [4.7, 7.1, 8.7], "spread": [3.5, 2.9, 2.4]}}}, "fastest_reaction_by_r²SCAN+rVV10_at_250_C": {"equation": "O–H* + ZnEt₂ → O–ZnEt* + C₂H₆", "sort": "exchange of its Et with the face's O–H", "lengths_at_its_top_Å": {"O–H, parting": 1.21, "Zn–C, parting": 2.09, "H–C, forming": 1.48, "Zn–O, forming": 2.74}, "barrier_eV": {"r²SCAN+rVV10": 0.41, "rev-vdW-DF2": 0.43, "optB88-vdW": 0.47, "HSE06-D3(BJ)": 0.51, "ωB97M-V": 0.59, "spread": "0.18 eV (44%)"}, "top_eV": {"r²SCAN+rVV10": -0.71, "rev-vdW-DF2": -0.42, "optB88-vdW": -0.63, "HSE06-D3(BJ)": -0.64, "ωB97M-V": -0.57, "spread": "0.29 eV (41%)"}, "reaction_energy_with_the_by_product_in_the_gas_eV": {"r²SCAN+rVV10": -2.03, "rev-vdW-DF2": -1.79, "optB88-vdW": -1.94, "HSE06-D3(BJ)": -2.0, "ωB97M-V": -2.0, "spread": "0.24 eV (12%)"}, "desorption_barrier_of_the_by_product_eV": {"r²SCAN+rVV10": 0.32, "rev-vdW-DF2": 0.2, "optB88-vdW": 0.34, "HSE06-D3(BJ)": 0.31, "ωB97M-V": 0.33, "spread": "0.14 eV (44%)"}, "vibrations": "calculated", "log10_prefactor_per_second_at_250_C": 12.0}, "log10_rate_of_the_fastest_reaction_per_site_per_second": {"r²SCAN+rVV10": [4.4, 4.3, 4.1], "rev-vdW-DF2": [3.9, 3.0, 2.4], "optB88-vdW": [4.4, 4.2, 3.9], "HSE06-D3(BJ)": [4.4, 4.3, 3.9], "ωB97M-V": [4.3, 4.1, 3.5], "spread": [0.5, 1.3, 1.7]}, "other_reactions": [{"equation": "ZnEt₂ → ZnEt* + Et*", "doubts": ["Its top is the highest structure on the lowest way through all that DFT's search calculated, and may be no true saddle."], "r²SCAN+rVV10": {"reaction_energy_eV": -0.31}, "notes_on_the_results": {"doubts": ["At 250 °C its product mostly falls back."]}}]}}, "inhibitor_on_the_clean_surfaces": {"Mo(110)": {"cell": "1.12 nm², 64 atoms before the gas, 3×3 k-points and 510 eV", "whole_molecule": {"held_by": "10 bonds between its C and the face's Mo and 1 bond between its N and the face's Mo", "shortest_distances_Å": {"its C to the face's Mo": 2.2, "its N to the face's Mo": 2.3}, "its_most_stretched_bond": "C–C, by 5%", "bader_charge_of_the_bound_molecule_e": -0.97, "binding_energy_eV": {"r²SCAN+rVV10": -3.47, "rev-vdW-DF2": -3.16, "optB88-vdW": -2.94, "spread": "0.53 eV (15%)"}, "vibrations": "calculated", "desorption": {"log10_prefactor_per_second_at_250_C": 19.2, "log10_rate_constant_per_second": {"r²SCAN+rVV10": [-22.3, -14.3, -9.0], "rev-vdW-DF2": [-18.6, -11.3, -6.4], "optB88-vdW": [-16.0, -9.2, -4.7], "spread": [6.3, 5.1, 4.3]}}}, "fastest_reaction_by_r²SCAN+rVV10_at_250_C": {"equation": "aniline → NHPh* + H*, by N–H scission", "doubts": ["Some of these results are doubtful; see the notes after them."], "sort": "scission of its N–H bond", "lengths_at_its_top_Å": {"N–H, parting": 1.4}, "bader_charge_of_the_gas's_atoms_at_its_end_e": -1.69, "barrier_eV": {"r²SCAN+rVV10": 0.92, "rev-vdW-DF2": 0.9, "optB88-vdW": 0.92, "spread": "0.02 eV (2%)"}, "top_eV": {"r²SCAN+rVV10": -2.55, "rev-vdW-DF2": -2.26, "optB88-vdW": -2.02, "spread": "0.53 eV (21%)"}, "reaction_energy_eV": {"r²SCAN+rVV10": -3.72, "rev-vdW-DF2": -3.34, "optB88-vdW": -3.16, "spread": "0.56 eV (15%)"}, "vibrations": "calculated", "log10_prefactor_per_second_at_250_C": 13.4, "notes_on_the_results": {"doubts": ["By r²SCAN+rVV10 at 250 °C its H could return within a second, so its rate holds only if that H is carried off.", "Its reaction energy is that of a lower form of the product, to which no way was calculated."]}}, "log10_rate_of_the_fastest_reaction_per_site_per_second": {"r²SCAN+rVV10": [4.4, 5.3, 5.3], "rev-vdW-DF2": [5.3, 5.3], "optB88-vdW": [4.4, 5.3, 5.3]}, "other_reactions": [{"equation": "aniline → C₆H₆N* + H*, by C–H scission", "r²SCAN+rVV10": {"reaction_energy_eV": -3.48}}]}, "Al₂O₃": {"cell": "1.11 nm², 111 atoms before the gas, 1×1 k-points and 540 eV", "whole_molecule": {"held_by": "1 bond between its N and the face's Al", "shortest_distances_Å": {"its N to the face's Al": 2.1}, "its_most_stretched_bond": "N–C, by 3%", "bader_charge_of_the_bound_molecule_e": 0.04, "binding_energy_eV": {"r²SCAN+rVV10": -1.44, "rev-vdW-DF2": -1.32, "optB88-vdW": -1.52, "HSE06-D3(BJ)": -1.51, "ωB97M-V": -1.55, "spread": "0.23 eV (16%)"}, "vibrations": "calculated", "desorption": {"log10_prefactor_per_second_at_250_C": 18.0, "log10_rate_constant_per_second": {"r²SCAN+rVV10": [2.4, 5.4, 7.4], "rev-vdW-DF2": [3.9, 6.6, 8.4], "optB88-vdW": [1.5, 4.7, 6.8], "HSE06-D3(BJ)": [1.7, 4.8, 6.9], "ωB97M-V": [4.5, 6.6]}}}, "fastest_reaction_by_r²SCAN+rVV10_at_250_C": {"equation": "OH* + aniline → NHPh* + H₂O", "sort": "condensation of its N–H with the face's O–H group", "lengths_at_its_top_Å": {"N–H, parting": 1.31, "H–O, forming": 1.21, "Al–N, forming": 1.96}, "barrier_eV": {"r²SCAN+rVV10": 1.57, "rev-vdW-DF2": 1.55, "optB88-vdW": 1.61, "ωB97M-V": 1.75}, "top_eV": {"r²SCAN+rVV10": 0.12, "rev-vdW-DF2": 0.23, "optB88-vdW": 0.08, "HSE06-D3(BJ)": 0.09, "ωB97M-V": 0.2, "spread": "0.15 eV (125%)"}, "reaction_energy_with_the_by_product_in_the_gas_eV": {"r²SCAN+rVV10": 0.28, "rev-vdW-DF2": 0.31, "optB88-vdW": 0.21, "HSE06-D3(BJ)": 0.16, "ωB97M-V": 0.24, "spread": "0.15 eV (54%)"}, "the_same_with_the_product_settled_to_a_lower_form_which_the_rates_do_not_use_eV": {"r²SCAN+rVV10": 0.14, "rev-vdW-DF2": 0.18, "optB88-vdW": 0.05, "HSE06-D3(BJ)": -0.06, "ωB97M-V": 0.05, "spread": "0.24 eV (171%)"}, "desorption_barrier_of_the_by_product_eV": {"r²SCAN+rVV10": 0.61, "rev-vdW-DF2": 0.57, "optB88-vdW": 0.6, "HSE06-D3(BJ)": 0.6, "ωB97M-V": 0.57, "spread": "0.04 eV (7%)"}, "vibrations": "calculated", "log10_prefactor_per_second_at_250_C": 12.6}, "log10_rate_of_the_fastest_reaction_per_site_per_second": {"rev-vdW-DF2": [-4.4, -2.4, -2.0], "optB88-vdW": [-5.0, -1.7, -0.8], "HSE06-D3(BJ)": [-4.9, -1.7, -0.9], "ωB97M-V": [-6.7, -3.1, -1.8]}, "other_reactions": [{"equation": "aniline → NHPh* + H*, by N–H scission", "r²SCAN+rVV10": {"reaction_energy_eV": -0.71}, "notes_on_the_results": {"doubts": ["At 250 °C its product mostly falls back."]}}]}}, "inhibitor_layers": {"Mo(110)": {"form": "a layer of C₆H₆N from aniline, held by N–Mo and C–Mo bonds (aniline → C₆H₆N* + ½ H₂)", "molecules_in_the_cell": 4, "molecules_per_nm2": 2.6, "height_Å": 2.8, "bonds_to_the_face": {"N–Mo": {"for_each_molecule": 2.2, "mean_Å": 2.29}, "C–Mo": {"for_each_molecule": 9.5, "mean_Å": 2.43}}, "share_of_the_face_hidden_from_above": 0.93, "widest_opening_from_above_Å": 1.1, "widest_opening_with_one_missing_Å": 4.7, "energy_of_adding_the_first_eV": {"r²SCAN+rVV10": -3.3, "rev-vdW-DF2": -3.06, "optB88-vdW": -2.84, "spread": "0.46 eV (14%)"}, "loss_by_H₂O": {"equation": "C₆H₆N* + H₂O → aniline + OH*", "doubts": ["Some of these results are doubtful; see the notes after them."], "top_eV": {"r²SCAN+rVV10": 0.91, "rev-vdW-DF2": 1.06, "optB88-vdW": 1.07, "spread": "0.16 eV (18%)"}, "note": "In r²SCAN+rVV10 its top is crossed far faster than this, and the rate is set by the escape of what leaves.", "reaction_energy_with_the_by_product_adsorbed_eV": {"r²SCAN+rVV10": 0.42, "rev-vdW-DF2": 0.57, "optB88-vdW": 0.59, "spread": "0.17 eV (40%)"}, "reaction_energy_with_the_by_product_in_the_gas_eV": {"r²SCAN+rVV10": 2.07, "rev-vdW-DF2": 1.86, "optB88-vdW": 1.59, "spread": "0.48 eV (23%)"}, "the_same_with_the_product_settled_to_a_lower_form_which_the_rates_do_not_use_eV": {"r²SCAN+rVV10": 1.45, "rev-vdW-DF2": 1.27, "optB88-vdW": 1.01, "spread": "0.44 eV (30%)"}, "vibrations": "calculated", "notes_on_the_results": {"doubts": ["The layer is crowded, in that its weakest molecule gains 0.5 eV less than a lone one in r²SCAN+rVV10. Any one molecule's loss can relieve that, so a fast loss may only thin the layer."]}}}, "Al₂O₃": {"form": "a layer of C₆H₆N from aniline, held by N–Al bonds, in place of some of the face's OH (aniline + OH* → C₆H₆N* + H₂O)", "molecules_in_the_cell": 5, "molecules_per_nm2": 4.5, "height_Å": 4.5, "bonds_to_the_face": {"N–Al": {"for_each_molecule": 1.4, "mean_Å": 1.93}}, "hydrogen_bonds": {"the face's O–H to its N": {"for_each_molecule": 0.4, "mean_Å": 2.1}}, "share_of_the_face_hidden_from_above": 0.94, "widest_opening_from_above_Å": 1.5, "widest_opening_with_one_missing_Å": 2.7, "face's_protons_left_in_the_cell": {"O–H": 3}, "energy_of_adding_the_first_eV": {"r²SCAN+rVV10": 0.14, "rev-vdW-DF2": 0.19, "optB88-vdW": 0.05, "HSE06-D3(BJ)": -0.06, "ωB97M-V": 0.06, "spread": "0.25 eV (179%)"}, "loss_by_heat": {"equation": "C₆H₆N* + H* → aniline", "doubts": ["Some of these results are doubtful; see the notes after them."], "top_eV": {"r²SCAN+rVV10": 0.21, "rev-vdW-DF2": 0.16, "optB88-vdW": 0.16, "HSE06-D3(BJ)": 0.21, "ωB97M-V": 0.24, "spread": "0.08 eV (38%)"}, "note": "In r²SCAN+rVV10 its top is crossed far faster than this, and the rate is set by the escape of what leaves.", "reaction_energy_with_the_by_product_adsorbed_eV": {"r²SCAN+rVV10": -0.53, "rev-vdW-DF2": -0.49, "optB88-vdW": -0.52, "HSE06-D3(BJ)": -0.57, "ωB97M-V": -0.64, "spread": "0.15 eV (28%)"}, "reaction_energy_with_the_by_product_in_the_gas_eV": {"r²SCAN+rVV10": 1.11, "rev-vdW-DF2": 1.03, "optB88-vdW": 1.32, "HSE06-D3(BJ)": 1.11, "ωB97M-V": 1.23, "spread": "0.29 eV (26%)"}, "vibrations": "calculated", "log10_rate_per_molecule_per_second": {"r²SCAN+rVV10": [0.8, 4.2, 6.6], "rev-vdW-DF2": [2.2, 5.4, 7.5], "optB88-vdW": [-1.5, 2.4, 5.0], "HSE06-D3(BJ)": [0.4, 3.9, 6.3], "ωB97M-V": [-1.8, 2.1, 4.8], "spread": [4.0, 3.3, 2.7]}, "notes_on_the_results": {"doubts": ["The layer is crowded, in that its weakest molecule gains 0.3 eV less than a lone one in r²SCAN+rVV10. Any one molecule's loss can relieve that, so a fast loss may only thin the layer."]}}, "loss_by_H₂O": {"equation": "C₆H₆N* + H₂O → aniline + OH*", "doubts": ["Some of these results are doubtful; see the notes after them."], "top_eV": {"r²SCAN+rVV10": 0.33, "rev-vdW-DF2": 0.37, "optB88-vdW": 0.35, "HSE06-D3(BJ)": 0.49, "ωB97M-V": 0.48, "spread": "0.16 eV (48%)"}, "reaction_energy_with_the_by_product_in_the_gas_eV": {"r²SCAN+rVV10": -0.2, "rev-vdW-DF2": -0.22, "optB88-vdW": -0.02, "HSE06-D3(BJ)": -0.06, "ωB97M-V": 0.0, "spread": "0.22 eV (110%)"}, "vibrations": "calculated", "notes_on_the_results": {"doubts": ["A stretch of its way has no located saddle, and a higher one may lie there.", "The layer is crowded, in that its weakest molecule gains 0.3 eV less than a lone one in r²SCAN+rVV10. Any one molecule's loss can relieve that, so a fast loss may only thin the layer."]}}, "notes_on_the_results": {"doubts": ["At 200 °C, with the inhibitor at 100 Pa and what it gives off at 0.1 Pa, this layer's free energy is about 1.2 eV a cell above that of the clean face, by r²SCAN+rVV10 and a lone molecule's thermal terms. So it would fill only with more of the inhibitor, or less of that gas."]}}}, "precursor_on_a_full_layer": {"Mo(110)": {"cell": "1.54 nm², with 140 atoms in the slab and its layer, 2×2 k-points and a cutoff of 510 eV", "not_searched": ["The clean face's reaction ZnEt₂ → ZnC₂H₅* + C₂H₅* wasn't searched here.", "The products of scission of its Zn–Et bond didn't keep their bonds as DFT relaxed them."], "whole_molecule": {"held_by": "no bond or hydrogen bond, going by distances", "shortest_distances_Å": {"its Zn to an inhibitor's C": 3.06}, "height_of_its_Zn_above_the_undisturbed_layer's_highest_heavy_atom_Å": 2.8, "bader_charge_of_the_bound_molecule_e": -0.02, "binding_energy_eV": {"r²SCAN+rVV10": -0.65, "rev-vdW-DF2": -0.53, "optB88-vdW": -0.7, "spread": "0.17 eV (26%)"}, "vibrations": "estimated", "desorption": {"log10_prefactor_per_second_at_250_C": 17.0, "log10_rate_constant_per_second": {"r²SCAN+rVV10": [10.6, 11.8, 12.6], "rev-vdW-DF2": [12.0, 13.0, "at once"], "optB88-vdW": [10.0, 11.4, 12.2], "spread": [2.0, null]}}}, "fastest_reaction_by_r²SCAN+rVV10_at_250_C": {"equation": "[C₆H₅N]H* + ZnEt₂ → [C₆H₅N]ZnEt* + C₂H₆, where the inhibitor's group is in square brackets", "sort": "an attack at the inhibitor's own N–H", "lengths_at_its_top_Å": {"N–H, parting": 1.32, "Zn–C, parting": 2.18, "H–C, forming": 1.51, "Zn–N, forming": 2.12}, "barrier_eV": {"r²SCAN+rVV10": 1.41, "rev-vdW-DF2": 1.53}, "top_eV": {"r²SCAN+rVV10": 0.76, "rev-vdW-DF2": 1.01, "optB88-vdW": 0.91, "spread": "0.25 eV (33%)"}, "reaction_energy_with_the_by_product_in_the_gas_eV": {"r²SCAN+rVV10": -0.98, "rev-vdW-DF2": -0.82, "optB88-vdW": -0.91, "spread": "0.16 eV (16%)"}, "desorption_barrier_of_the_by_product_eV": {"r²SCAN+rVV10": 0.28, "rev-vdW-DF2": 0.23, "optB88-vdW": 0.31, "spread": "0.08 eV (29%)"}, "vibrations": "estimated", "log10_prefactor_per_second_at_250_C": 12.1}, "log10_rate_of_the_fastest_reaction_per_site_per_second": {"r²SCAN+rVV10": [-8.9, -7.4, -6.3], "rev-vdW-DF2": [-11.8, -9.7, -8.3], "optB88-vdW": [-10.6, -8.8, -7.5], "spread": [2.9, 2.3, 2.0]}, "other_reactions": [{"equation": "ZnEt₂ → C₄H₉Zn* + H*, by C–H scission", "doubts": ["Some of these results are doubtful; see the notes after them."], "r²SCAN+rVV10": {"reaction_energy_eV": 0.82}, "notes_on_the_results": {"doubts": ["The search moved inhibitors by up to 2.0 Å across the face, and the energies include that. No barrier to those moves was calculated, so the layer may block more than this shows."]}}]}, "Al₂O₃": {"note": "These take the layer as given, though r²SCAN+rVV10 doesn't show it to stay at 150 or 250 or 350 °C.", "cell": "1.11 nm², with 166 atoms in the slab and its layer, 1×1 k-points and a cutoff of 540 eV", "not_searched": ["The clean face's reaction ZnEt₂ → ZnEt* + Et* wasn't searched here."], "whole_molecule": {"held_by": "no bond or hydrogen bond, going by distances", "shortest_distances_Å": {"its Zn to an inhibitor's H": 2.64}, "bader_charge_of_the_bound_molecule_e": 0.0, "binding_energy_eV": {"r²SCAN+rVV10": -0.5, "rev-vdW-DF2": -0.4, "optB88-vdW": -0.59, "HSE06-D3(BJ)": -0.5, "ωB97M-V": -0.54, "spread": "0.19 eV (38%)"}, "vibrations": "estimated", "desorption": {"log10_rate_constant_per_second": {"r²SCAN+rVV10": [12.4, "at once", "at once"], "rev-vdW-DF2": ["at once", "at once", "at once"], "optB88-vdW": [11.3, 12.4, 13.1], "HSE06-D3(BJ)": [12.3, "at once", "at once"], "ωB97M-V": [11.9, 12.9, "at once"]}}}, "fastest_reaction_by_r²SCAN+rVV10_at_250_C": {"equation": "O–H* + ZnEt₂ → O–ZnEt* + C₂H₆", "sort": "exchange of its Et with the face's O–H", "lengths_at_its_top_Å": {"O–H, parting": 1.3, "Zn–C, parting": 2.03, "H–C, forming": 1.41, "Zn–O, forming": 3.04}, "barrier_eV": {"r²SCAN+rVV10": 1.86, "rev-vdW-DF2": 2.14, "optB88-vdW": 2.1, "HSE06-D3(BJ)": 2.01, "ωB97M-V": 1.91, "spread": "0.28 eV (15%)"}, "top_eV": {"r²SCAN+rVV10": 1.36, "rev-vdW-DF2": 1.74, "optB88-vdW": 1.51, "HSE06-D3(BJ)": 1.51, "ωB97M-V": 1.37, "spread": "0.38 eV (28%)"}, "reaction_energy_with_the_by_product_in_the_gas_eV": {"r²SCAN+rVV10": -0.93, "rev-vdW-DF2": -0.62, "optB88-vdW": -0.79, "HSE06-D3(BJ)": -0.93, "ωB97M-V": -1.1, "spread": "0.48 eV (52%)"}, "desorption_barrier_of_the_by_product_eV": {"r²SCAN+rVV10": 0.22, "rev-vdW-DF2": 0.21, "optB88-vdW": 0.31, "HSE06-D3(BJ)": 0.24, "ωB97M-V": 0.25, "spread": "0.10 eV (45%)"}, "vibrations": "estimated", "log10_prefactor_per_second_at_250_C": 9.8}, "log10_rate_of_the_fastest_reaction_per_site_per_second": {"r²SCAN+rVV10": [-19.3, -16.2, -14.1], "rev-vdW-DF2": [-23.8, -19.9, -17.2], "optB88-vdW": [-21.1, -17.7, -15.3], "HSE06-D3(BJ)": [-21.0, -17.6, -15.3], "ωB97M-V": [-19.4, -16.3, -14.2], "spread": [4.5, 3.7, 3.1]}, "other_reactions": [{"equation": "[C₆H₆N]* + ZnEt₂ → Et* + [C₆H₆N]ZnEt, where the inhibitor's group is in square brackets", "doubts": ["Its way in between the inhibitors wasn't followed all the way from the gas, and may have a higher point.", "Some of these results are doubtful; see the notes after them."], "r²SCAN+rVV10": {"reaction_energy_with_the_by_product_in_the_gas_eV": 0.68}, "notes_on_the_results": {"doubts": ["Other bonds changed too, or an inhibitor was pushed up, and the energies include that."]}}]}}, "precursor_on_a_layer_with_one_molecule_missing": {"Mo(110)": {"cell": "1.54 nm², with 127 atoms in the slab and its layer, 2×2 k-points and a cutoff of 510 eV", "not_searched": ["No further reaction was searched, since in the learned potential the precursor reacts freely with the face itself."], "whole_molecule": {"held_by": "bonding of its Zn to the face's Mo and bonding of its C to the face's Mo", "shortest_distances_Å": {"its C to the face's Mo": 2.57, "its Zn to the face's Mo": 2.59}, "height_of_its_Zn_above_the_undisturbed_layer's_highest_heavy_atom_Å": -0.2, "bader_charge_of_the_bound_molecule_e": -0.52, "binding_energy_eV": {"r²SCAN+rVV10": -1.95, "rev-vdW-DF2": -1.55, "optB88-vdW": -1.62, "spread": "0.40 eV (21%)"}, "vibrations": "estimated", "desorption": {"log10_prefactor_per_second_at_250_C": 18.1, "log10_rate_constant_per_second": {"r²SCAN+rVV10": [-4.2, 0.1, 3.0], "rev-vdW-DF2": [0.5, 3.9, 6.2], "optB88-vdW": [-0.3, 3.3, 5.6], "spread": [4.7, 3.8, 3.2]}}}, "fastest_reaction_by_r²SCAN+rVV10_at_250_C": {"equation": "ZnEt₂ → its products* (Zn–C parted)", "doubts": ["Some of these results are doubtful; see the notes after them."], "sort": "the reaction of a pose as DFT relaxed it", "reaction_energy_eV": {"r²SCAN+rVV10": -2.16, "rev-vdW-DF2": -1.85, "optB88-vdW": -1.9, "spread": "0.31 eV (14%)"}, "vibrations": "estimated", "notes_on_the_results": {"doubts": ["No barrier was found on the path to its product, so its rate is an upper limit.", "That nothing hinders its way from the gas is the learned potential's finding alone."]}}, "log10_rate_of_the_fastest_reaction_per_site_per_second": {"r²SCAN+rVV10": [4.4, 4.3, 3.9], "rev-vdW-DF2": [4.4, 4.2, 2.4], "optB88-vdW": [4.4, 4.0, 1.9], "spread": [0.0, 0.3, 2.0]}}, "Al₂O₃": {"note": "These take the layer as given, though r²SCAN+rVV10 doesn't show it to stay at 150 or 250 or 350 °C.", "cell": "1.11 nm², with 155 atoms in the slab and its layer, 1×1 k-points and a cutoff of 540 eV", "doubts": ["Some of these results are doubtful; see the notes after them."], "not_searched": ["The clean face's reaction ZnEt₂ → ZnEt* + Et* wasn't searched here."], "whole_molecule": {"held_by": "no bond or hydrogen bond, going by distances", "shortest_distances_Å": {"its Zn to an inhibitor's H": 2.71}, "height_of_its_Zn_above_the_undisturbed_layer's_highest_heavy_atom_Å": 1.0, "bader_charge_of_the_bound_molecule_e": -0.02, "binding_energy_eV": {"r²SCAN+rVV10": -0.62, "rev-vdW-DF2": -0.49, "optB88-vdW": -0.7, "HSE06-D3(BJ)": -0.63, "ωB97M-V": -0.67, "spread": "0.21 eV (34%)"}, "vibrations": "estimated", "desorption": {"log10_prefactor_per_second_at_250_C": 17.0, "log10_rate_constant_per_second": {"r²SCAN+rVV10": [10.9, 12.1, 12.8], "rev-vdW-DF2": [12.5, "at once", "at once"], "optB88-vdW": [9.9, 11.3, 12.2], "HSE06-D3(BJ)": [10.8, 12.0, 12.8], "ωB97M-V": [10.3, 11.6, 12.5], "spread": [2.6, null, null]}}}, "fastest_reaction_by_r²SCAN+rVV10_at_250_C": {"equation": "O–H* + ZnEt₂ → O–ZnEt* + C₂H₆", "sort": "exchange of its Et with the face's O–H", "lengths_at_its_top_Å": {"O–H, parting": 1.31, "Zn–C, parting": 2.14, "H–C, forming": 1.38, "Zn–O, forming": 2.83}, "barrier_eV": {"r²SCAN+rVV10": 0.84, "rev-vdW-DF2": 1.01, "optB88-vdW": 0.98, "HSE06-D3(BJ)": 0.9, "ωB97M-V": 0.92, "spread": "0.17 eV (20%)"}, "top_eV": {"r²SCAN+rVV10": 0.22, "rev-vdW-DF2": 0.52, "optB88-vdW": 0.28, "HSE06-D3(BJ)": 0.27, "ωB97M-V": 0.25, "spread": "0.30 eV (136%)"}, "reaction_energy_with_the_by_product_in_the_gas_eV": {"r²SCAN+rVV10": -1.52, "rev-vdW-DF2": -1.34, "optB88-vdW": -1.52, "HSE06-D3(BJ)": -1.54, "ωB97M-V": -1.54, "spread": "0.20 eV (13%)"}, "desorption_barrier_of_the_by_product_eV": "The products lie under 0.1 eV higher apart than where the path ended, which may be a strained state.", "vibrations": "calculated and estimated", "log10_prefactor_per_second_at_250_C": 10.8}, "log10_rate_of_the_fastest_reaction_per_site_per_second": {"r²SCAN+rVV10": [-4.5, -4.1, -3.7], "rev-vdW-DF2": [-8.2, -7.0, -6.2], "optB88-vdW": [-5.3, -4.7, -4.2], "HSE06-D3(BJ)": [-5.2, -4.2], "ωB97M-V": [-5.0, -4.4, -4.0]}, "other_reactions": [{"equation": "[C₆H₅N]H* + ZnEt₂ → [C₆H₅N]ZnEt* + C₂H₆, where the inhibitor's group is in square brackets", "doubts": ["Some of these results are doubtful; see the notes after them."], "r²SCAN+rVV10": {"reaction_energy_with_the_by_product_in_the_gas_eV": -0.78}, "notes_on_the_results": {"doubts": ["Its saddle wasn't followed down to the reactants and the products."]}}], "notes_on_the_results": {"doubts": ["The bound precursor comes within 2.8 Å of its periodic image, so its energy includes that contact."]}}}, "comparison": {"about": "These are calculated steps on ideal slabs, and no forecast of whether or where a film grows, even where the methods agree. A rule that we built on such steps called 22 of 50 published cases of selective deposition rightly (44%), where always saying “no selectivity” gets 25. What follows comes from the same states as the rates above. The precursor's uptake is how often an empty site gains it for at least a second. Where the bound molecule stays that long, every collision is assumed to count, less any that a calculated saddle before that state turns back. Otherwise it's the collisions times the chance of its likeliest reaction that leaves its central atom there. It has a range where a product can fall back or carry that atom off, or where the whole molecule, if it ignored its neighbours, would fill most sites but leaves within a second, as the further step that uses that state up takes a second or no time. Where r²SCAN+rVV10 has a by-product leave within that second, its calculated exit is the further step, and gives no range. By our own criterion the inhibitor stays where a lone molecule takes the layer's form within 100 s at 100 Pa, and then can't return to the gas within a second. A form that loses an H to a metal, or an acidic one to a bare metallic nitride's N or a metal's adsorbed O (whose hop to the metal is assumed), stays instead unless it's over 0.2 eV uphill in free energy, with that H adsorbed or gone as H₂ at 0.1 Pa, and always where we lack the H's energy. The layer is then taken to be complete, unless heat removes one of its molecules, or takes one over the top of a scission on a metal (other than a β hydrogen's), within a second, which may only thin it, and the precursor then has no rate. Nor has it where a form that wouldn't last crosses such a top, or loses one of two fragments other than H, sooner than it returns to the gas. Otherwise, where no form stays the surface is taken to be clean, though a few molecules may still break there, and where only another form does, whose layer wasn't calculated, the precursor has no rate. A layer is full by our own cut-off on what a further molecule gains, and a missing molecule's site is as it was before the inhibitor came. Further bonds, cross-links and reactions of a molecule's leftover ligands are left out, and only a few sorts of loss were searched. A form that has given off a by-product is assumed not to return, though on a hydroxylated oxide it might, by taking a neighbouring OH's proton.", "the_inhibitor's_fate": {"Mo(110)": {"note": "These leave out its decomposition, which has no calculated rate.", "r²SCAN+rVV10": ["stays unless it decomposes", "stays unless it decomposes", "stays unless it decomposes"], "rev-vdW-DF2": ["stays unless it decomposes", "stays unless it decomposes", "stays unless it decomposes"], "optB88-vdW": ["stays unless it decomposes", "stays unless it decomposes", "stays unless it decomposes"]}, "Al₂O₃": {"r²SCAN+rVV10": ["reacts too slowly to stay", "thins or decomposes", "thins or decomposes"], "rev-vdW-DF2": ["reacts too slowly to stay", "reacts too slowly to stay", "reacts too slowly to stay"], "optB88-vdW": ["reacts too slowly to stay", "thins or decomposes", "thins or decomposes"], "HSE06-D3(BJ)": ["reacts too slowly to stay", "thins or decomposes", "thins or decomposes"], "ωB97M-V": ["reacts too slowly to stay", "reacts too slowly to stay", "thins or decomposes"]}}, "log10_of_the_precursor's_uptake_on_Mo(110)_over_that_on_Al₂O₃": {"without the inhibitor": {"r²SCAN+rVV10": [0.0, 0.0, 0.1], "rev-vdW-DF2": [0.5, 1.3, 1.9], "optB88-vdW": [0.0, 0.1, 0.4], "spread": [0.5, 1.3, 1.8]}}, "at_250_C": {"the inhibitor": "By r²SCAN+rVV10, on Mo(110) the inhibitor stays unless it decomposes, and on Al₂O₃ it thins or decomposes. On Mo(110) no rate is given for the layer's loss by heat. On Al₂O₃ heat removes a better-held molecule of the layer in about 10^-4 s (C₆H₆N* + H* → aniline, +1.1 eV). What that leaves can differ from the calculated gap. On Al₂O₃ H₂O removes a better-held molecule of the layer in very roughly 10^1 s (C₆H₆N* + H₂O → aniline + OH*, -0.2 eV). What that leaves can differ from the calculated gap. By rev-vdW-DF2 and ωB97M-V, on Al₂O₃ it reacts too slowly to stay.", "without the inhibitor": "By r²SCAN+rVV10, on Mo(110) the precursor binds by 2.0 eV and stays, and is assumed to be taken up at every collision, which is an upper limit, as any barrier on its way in is left out. On Al₂O₃ the precursor is taken up by reacting (O–H* + ZnEt₂ → O–ZnEt* + C₂H₆), at about 10^4 s⁻¹. Its calculated uptake is within tenfold on the two by r²SCAN+rVV10 and optB88-vdW, but at least tenfold faster on Mo(110) by rev-vdW-DF2. It's over 1 s⁻¹ on both by all 3 methods."}}, "run_times": {"about": "Measured hours of all the calculations that this pair draws on, most of which other records share. A card is a GPU.", "programs": ["dft", "dft", "PET-MAD-S 1.6.0", "simple-dftd3 1.7"], "r²SCAN+rVV10": {"core_hours": 1272.8}, "rev-vdW-DF2": {"core_hours": 146.72}, "optB88-vdW": {"core_hours": 149.35}, "HSE06-D3(BJ)": {"core_hours": 45.05, "card_hours": 0.12}, "ωB97M-V": {"core_hours": 118.14, "card_hours": 0.19}, "searches, and other runs": {"core_hours": 577.84, "card_hours": 0.29}}}